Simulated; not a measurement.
{"formula": "Sr7W4O19", "space_group": "C2/m", "property": "electric field gradients and quadrupole couplings", "method": {"name": "r²SCAN", "program": "dft", "known_error": "In our tests on 74 crystals, 83 quadrupole couplings of various elements lay typically 10% from the measured ones, and within 25% four times in five, though small ones can be far off."}, "notes": ["The gradients are for atoms at rest. Vzz is the tensor's principal value of largest size. A coupling is the size of eQVzz/h, for the isotope's tabulated quadrupole moment Q (Stone, IAEA, INDC(NDS)-0833, 2021). A site's number counts its element's sites in the structure's order.", "Spin–orbit coupling is left out, which can move the gradients at and beside W. In our tests it moved some heavy elements' by next to nothing, and Bi's in Bi₂Se₃ by over half.", "We haven't compared a gradient at W1 and W2 with measurement, so the known error doesn't cover it.", "The remaining notes are on the crystal's structure and ground state.", "In a wide-gap oxide of Ti, V, Nb, Ta, Mo or W, the gap in r²SCAN is typically 0 to 15% below the measured edge of absorption, by our tests."], "structure": {"cell": {"a": 13.728, "b": 5.597, "c": 10.442, "beta": 98.17}, "sites": [["Sr", "2a", 0, 0, 0], ["Sr", "4i", 0.0829, 0, 0.6615], ["Sr", "4i", 0.2924, 0, 0.9125], ["Sr", "4i", 0.3604, 0, 0.5474], ["W", "4i", 0.1748, 0, 0.2825], ["W", "4i", 0.4638, 0, 0.1808], ["O", "2b", 0, 0.5, 0], ["O", "4i", 0.1007, 0, 0.4277], ["O", "4i", 0.1949, 0, 0.1118], ["O", "4i", 0.4535, 0, 0.3559], ["O", "8j", 0.0713, 0.2598, 0.2149], ["O", "8j", 0.1219, 0.2549, 0.8706], ["O", "8j", 0.2426, 0.2582, 0.6539]], "relaxed_in": "r²SCAN", "starting_structure": "a calculated one from the Materials Project"}, "values": {"sites": {"Sr1": {"Vzz_1e21_V_per_m2": -1.5, "asymmetry": 0.28, "isotope": "87Sr", "quadrupole_coupling_size_MHz": 11.1, "highest_NQR_line_MHz": 1.84}, "Sr2": {"Vzz_1e21_V_per_m2": 4.63, "asymmetry": 0.44, "isotope": "87Sr", "quadrupole_coupling_size_MHz": 34.2, "highest_NQR_line_MHz": 5.61}, "Sr3": {"Vzz_1e21_V_per_m2": -3.4, "asymmetry": 0.79, "isotope": "87Sr", "quadrupole_coupling_size_MHz": 25.0, "highest_NQR_line_MHz": 3.95}, "Sr4": {"Vzz_1e21_V_per_m2": -5.15, "asymmetry": 0.27, "isotope": "87Sr", "quadrupole_coupling_size_MHz": 38.0, "highest_NQR_line_MHz": 6.29}, "W1": {"Vzz_1e21_V_per_m2": -23.4, "asymmetry": 0.24}, "W2": {"Vzz_1e21_V_per_m2": 14.6, "asymmetry": 0.17}, "O1": {"Vzz_1e21_V_per_m2": 4.99, "asymmetry": 0.1, "Vzz_axis": "towards a neighbouring W", "isotope": "17O", "quadrupole_coupling_size_MHz": 3.09, "highest_NQR_line_MHz": 0.924}, "O2": {"Vzz_1e21_V_per_m2": -2.83, "asymmetry": 0.67, "Vzz_axis": "at 75° to its shortest bond (to W)", "isotope": "17O", "quadrupole_coupling_size_MHz": 1.75, "highest_NQR_line_MHz": 0.489}, "O3": {"Vzz_1e21_V_per_m2": -3.21, "asymmetry": 0.37, "Vzz_axis": "at 60° to its shortest bond (to W)", "isotope": "17O", "quadrupole_coupling_size_MHz": 1.99, "highest_NQR_line_MHz": 0.581}, "O4": {"Vzz_1e21_V_per_m2": -1.41, "asymmetry": 0.43, "Vzz_axis": "at 72° to its shortest bond (to W)", "isotope": "17O", "quadrupole_coupling_size_MHz": 0.87, "highest_NQR_line_MHz": 0.252}, "O5": {"Vzz_1e21_V_per_m2": 4.34, "asymmetry": 0.61, "Vzz_axis": "towards a neighbouring W", "isotope": "17O", "quadrupole_coupling_size_MHz": 2.69, "highest_NQR_line_MHz": 0.758}, "O6": {"Vzz_1e21_V_per_m2": -1.95, "asymmetry": 0.35, "Vzz_axis": "at 47° to its shortest bond (to W)", "isotope": "17O", "quadrupole_coupling_size_MHz": 1.21, "highest_NQR_line_MHz": 0.354}, "O7": {"Vzz_1e21_V_per_m2": -1.12, "asymmetry": 0.33, "Vzz_axis": "at 52° to its shortest bond (to W)", "isotope": "17O", "quadrupole_coupling_size_MHz": 0.695, "highest_NQR_line_MHz": 0.204}}}, "ground_state": {"method": "r²SCAN", "program": "dft", "energy_above_hull_meV_per_atom": 4, "magnetic_order": "none"}, "notes_on_the_results": {"notes": ["By Löwdin's projections, O1's p orbital along the axis of Vzz holds 1.59 electrons, and the two across it 1.71 each on average; O3's p orbital along the axis of Vzz holds 1.68 electrons, and the two across it 1.60 each on average; O5's p orbital along the axis of Vzz holds 1.60 electrons, and the two across it 1.70 each on average. These counts move charge from anions to cations, so they compare only between sites with like neighbours, and to about 0.03 electron. In our tests an imbalance of under 0.2 electron followed the gradient poorly."]}, "run_times": {"this_property": ["r²SCAN single point with electric field gradients (30 atoms, 98 k-points): 11 s on 16 vCPUs (AMD EPYC).", "r²SCAN single point (30 atoms, 98 k-points): 17 s on 16 vCPUs (AMD EPYC).", "Together these used 7.5 vCPU-minutes."]}}